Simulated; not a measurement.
{"formula": "KZnInCl4", "space_group": "P2_1/m", "property": "band gap under pressure", "method": {"name": "r²SCAN+rVV10, from cells of slightly less and more volume with the shape and atoms relaxed, at 0 K", "program": "dft", "known_error": "In our tests of r²SCAN on nine mostly stiff crystals without moments, the gap's dE/d ln V was on average 1.0 eV from the measured one and its dE/dP 7 meV per GPa, though a soft crystal's error per GPa can be many times that."}, "notes": ["The remaining notes are on the crystal's structure and ground state.", "The gap of a halide in r²SCAN+rVV10 is typically 25 to 35% too narrow, by our tests."], "values": {"gap_slope_with_pressure_meV_per_GPa": -84.1, "gap_slope_with_log_volume_eV": 1.36, "least_direct_gap_slope_with_log_volume_eV": 1.78, "hydrostatic_bulk_modulus_GPa": 16.2}, "structure": {"cell": {"a": 6.607, "b": 6.912, "c": 8.938, "beta": 109.85}, "sites": [["K", "2e", 0.198, 0.25, 0.0321], ["Zn", "2e", 0.7996, 0.25, 0.2195], ["In", "2e", 0.2981, 0.25, 0.5766], ["Cl", "2e", 0.5709, 0.25, 0.3549], ["Cl", "2e", 0.6349, 0.25, 0.9522], ["Cl", "4f", -0.028, 0.495, 0.718]], "relaxed_in": "r²SCAN+rVV10", "starting_structure": "a calculated one from the Alexandria database"}, "ground_state": {"method": "r²SCAN+rVV10", "program": "dft", "energy_above_hull_meV_per_atom": 10, "band_gap_eV": 3.84, "magnetic_order": "none"}, "notes_on_the_results": {"notes": ["With 2% less and more volume (steps of 0.02 in ln V), and the shape and atoms relaxed, the pressure changes by +0.35 and −0.30 GPa, which is a bulk modulus of 16.2 GPa. Each 1% of volume changes a by 0.58%, b by 0.32% and c by 0.04%, and the angles too.", "The r²SCAN+rVV10 gap changes by −26 meV when squeezed and by +28 meV when stretched, so dE/d ln V is 1.36 eV and dE/dP is −84.1 meV per GPa.", "The least direct gap changes by −38 meV when squeezed and by +33 meV when stretched, so its dE/d ln V is 1.78 eV and its dE/dP is −109.7 meV per GPa."]}, "run_times": {"this_property": ["r²SCAN+rVV10 relaxation in a fixed cell, 9 runs (14 atoms, 96 k-points): from 6 s (1 step) to 39 s (5 steps) on 16 vCPUs, summing to 2.1 min.", "r²SCAN+rVV10 single point with band energies, 3 runs (14 atoms, 24 k-points, bands at 51 k-points): 9 to 12 s each on 16 vCPUs (Intel Xeon), summing to 32 s.", "Together these used 42 vCPU-minutes."]}}